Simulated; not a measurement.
{"formula": "TlNiSO4", "space_group": "P2_1/m", "property": "orbital make-up of the electronic states", "method": {"name": "r²SCAN+U (U = 2.4 eV on Ni), with Löwdin's projections of the states", "program": "our DFT code", "known_error": "In our tests on eleven compounds of Cr to Ni, VASP's U, which acts on other orbitals than our DFT code's, gave the d states 1 to 9 points more of the valence edge, in one made the lowest empty state another band's, and moved the d states' centre up by up to 0.4 eV and the anion's p down by up to 0.6 in the five where those were compared, while another choice of orbitals often changes a share by 10 to 60% of itself."}, "notes": ["Our DFT code projects the states on free atoms' orbitals, made orthogonal by Löwdin's method, and our own script averages over energy, so counts and shares are approximate.", "A shell's centre is the mean energy of the middle 80% of its filled states, over all its element's atoms, and its marks are the means around their 10% and 90% points. Its count includes its share of the bonds, so a formally empty shell has one too.", "What a shell has below the lowest energy that is counted, as in the 2s bands of N, O and F, is left out, so its count can be short.", "Energies are from the valence-band top, and states are counted down to −12 eV, or −17 for Tl 6s. A shell may have gaps between its marks, so its centre is a mean and needn't be a level. Weight in a distant band can pull a mark far out, and the centre too.", "The U lowers the filled states of the shell that it acts on and raises the empty ones, so these figures depend on its size.", "The shares of the highest filled and the lowest empty state are means over any states that are degenerate with them. Those within 0.3 eV can differ, since a flatter band nearby can outweigh that state.", "The rest of the states lies in shells that aren't named, such as most elements' outer s, or in no orbital, as between the atoms. Most metals' empty p shells aren't projected on, so their neighbours' counts and shares take in part of that weight.", "These states are calculated without spin–orbit coupling, which would split Tl 6p.", "The remaining notes are on the crystal's structure and ground state.", "In our tests on oxides, the gap in r²SCAN with a U missed measured ones by 0.5 eV on average, and was about as often too wide as too narrow.", "With spin–orbit coupling a gap in r²SCAN+U is usually too narrow, so it needn't be nearer the real one than the gap without.", "r²SCAN+U can choose the wrong magnetic order, or give one to a crystal that really has none."], "caution": "The crystal's structure or ground state is in some doubt; see the notes after the results.", "values": {"filled_shells": {"Tl 6s": {"electrons_per_atom": 1.9, "centre_eV": -5.35, "lower_mark_eV": -6.8, "upper_mark_eV": -3.0}, "Tl 6p": {"electrons_per_atom": 0.7, "centre_eV": -3.62, "lower_mark_eV": -8.8, "upper_mark_eV": -0.3}, "Ni 3d": {"electrons_per_atom": 8.7, "centre_eV": -1.82, "lower_mark_eV": -4.3, "upper_mark_eV": -0.9}, "S 3p": {"electrons_per_atom": 1.2, "centre_eV": -8.53, "lower_mark_eV": -9.4, "upper_mark_eV": -5.7}, "O 2p": {"electrons_per_atom": 4.9, "centre_eV": -5.29, "lower_mark_eV": -9.3, "upper_mark_eV": -2.5}}, "shares_within_0.3_eV_of_the_valence_band_top_percent": {"Ni 3d": 72, "Tl 6p": 12, "Tl 6s": 7, "O 2p": 3, "the rest": 5}, "shares_within_0.3_eV_of_the_conduction_band_bottom_percent": {"Tl 6p": 85, "O 2p": 4, "Ni 3d": 3, "S 3p": 1, "the rest": 8}, "shares_of_the_highest_filled_state_percent": {"Ni 3d": 73, "Tl 6s": 9, "Tl 6p": 8, "O 2p": 4, "the rest": 6}, "shares_of_the_lowest_empty_state_percent": {"Tl 6p": 88, "O 2p": 4, "the rest": 7}}, "structure": {"cell": {"a": 5.569, "b": 6.331, "c": 6.396, "beta": 100.54}, "sites": [["Tl", "2e", 0.1237, 0.25, 0.2899], ["Ni", "2e", 0.621, 0.25, 0.2946], ["S", "2e", 0.4994, 0.25, 0.7516], ["O", "2e", 0.6191, 0.25, 0.9753], ["O", "2e", 0.6948, 0.25, 0.6213], ["O", "4f", 0.3362, 0.0645, 0.6966]], "relaxed_in": "r²SCAN+U (U = 2.4 eV on Ni)", "starting_structure": "a calculated one from the Alexandria database"}, "ground_state": {"method": "r²SCAN+U", "program": "our DFT code", "energy_above_hull_meV_per_atom": 172, "magnetic_order": "antiferromagnetic"}, "notes_on_the_results": {"notes": ["The remaining notes are on the crystal's structure and ground state.", "The crystal's relaxation moved far from the starting structure.", "The electrons with a U may settle in several states, and this is the lowest that a search found in this cell."]}, "run_times": {"this_property": ["Our DFT code, r²SCAN+U single point with density of states (28 atoms, 4×4×4 k-mesh, 576-point k-mesh for the density of states, spin-polarised): 4.0 min on 16 vCPUs (Intel Xeon)."]}}